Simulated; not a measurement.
{"series": "Ions by the loss of X from SbBr2X, in the gas", "what_changes": "the ligand X", "about": "These values are gathered from the members' own records, and the series may have further members that aren't given here. A pair of members is compared in the methods that have both. The methods disagree on it if two put it in opposite orders, each by more than any stated margin, and it's otherwise too close to tell if one is within that margin. Signs are counted likewise. A percentage is null where the mean size is within the margin. Agreement between methods doesn't show that they're right.", "quantities": [{"quantity": "the threshold at 0 K of dissociative attachment, with the electron on what is lost, in eV", "methods_and_checks": ["A threshold is the least energy that an electron has to bring for the parts at rest, with no barrier or resonance calculated, and a negative one means that the step gives out energy. Single points in PySCF, in a triple-zeta basis with diffuse functions (quadruple zeta for CCSD(T)), on ωB97X-D3(BJ) structures, with a shared spin–orbit shift and, unless the value is vertical, zero-point energy. A member may never have been made. Each ion has the lowest form that any start reached. Other isomers weren't searched for, and may lie lower. Thresholds of attachment aren't checked against measurements."], "members": [{"member": "e⁻ + SbHBr2 → SbBr2 + H⁻ (X = H)", "ωB97M-V": 1.78, "PBE0-D3(BJ)": 1.88, "r²SCAN-D4": 1.8, "B2GP-PLYP-D3(BJ)": 1.96, "CCSD(T)": 1.85}, {"member": "e⁻ + SbFBr2 → SbBr2 + F⁻ (X = F)", "ωB97M-V": 1.17, "PBE0-D3(BJ)": 1.17, "r²SCAN-D4": 1.26, "B2GP-PLYP-D3(BJ)": 1.14, "CCSD(T)": 1.25}, {"member": "e⁻ + SbClBr2 → SbBr2 + Cl⁻ (X = Cl)", "ωB97M-V": -0.32, "PBE0-D3(BJ)": -0.23, "r²SCAN-D4": -0.26, "B2GP-PLYP-D3(BJ)": -0.26, "CCSD(T)": -0.25}, {"member": "e⁻ + SbBr3 → SbBr2 + Br⁻ (X = Br)", "ωB97M-V": -0.59, "PBE0-D3(BJ)": -0.49, "r²SCAN-D4": -0.53, "B2GP-PLYP-D3(BJ)": -0.49, "CCSD(T)": -0.55}, {"member": "e⁻ + SbBr2(NH2) → SbBr2 + NH2⁻ (X = NH2, amido)", "ωB97M-V": 2.1, "PBE0-D3(BJ)": 2.16, "r²SCAN-D4": 2.09, "B2GP-PLYP-D3(BJ)": 2.11, "CCSD(T)": 2.09}], "agreement": {"margin": 0.05, "all methods": {"on_each_member's_sign": {"agree": 5, "disagree": 0}, "on_each_pair's_order": {"agree": 10, "disagree": 0}}, "PBE0-D3(BJ) against ωB97M-V": {"on_each_member's_sign": {"agree": 5, "disagree": 0}, "on_each_pair's_order": {"agree": 10, "disagree": 0}, "mean_difference": 0.07, "mean_absolute_difference_as_percent_of_the_mean_size": 5.9, "mean_absolute_difference_in_changes_between_members_as_percent_of_their_mean_size": 3.2}, "r²SCAN-D4 against ωB97M-V": {"on_each_member's_sign": {"agree": 5, "disagree": 0}, "on_each_pair's_order": {"agree": 10, "disagree": 0}, "mean_difference": 0.044, "mean_absolute_difference_as_percent_of_the_mean_size": 4.0, "mean_absolute_difference_in_changes_between_members_as_percent_of_their_mean_size": 3.2}, "B2GP-PLYP-D3(BJ) against ωB97M-V": {"on_each_member's_sign": {"agree": 5, "disagree": 0}, "on_each_pair's_order": {"agree": 10, "disagree": 0}, "mean_difference": 0.064, "mean_absolute_difference_as_percent_of_the_mean_size": 6.4, "mean_absolute_difference_in_changes_between_members_as_percent_of_their_mean_size": 6.8}, "CCSD(T) against ωB97M-V": {"on_each_member's_sign": {"agree": 5, "disagree": 0}, "on_each_pair's_order": {"agree": 10, "disagree": 0}, "mean_difference": 0.05, "mean_absolute_difference_as_percent_of_the_mean_size": 4.5, "mean_absolute_difference_in_changes_between_members_as_percent_of_their_mean_size": 2.8}}}, {"quantity": "the threshold at 0 K of dissociative ionisation, in eV", "methods_and_checks": ["A threshold is the least energy that an electron has to bring for the parts at rest, with no barrier or resonance calculated, and a negative one means that the step gives out energy. Single points in PySCF, in a triple-zeta basis with diffuse functions (quadruple zeta for CCSD(T)), on ωB97X-D3(BJ) structures, with a shared spin–orbit shift and, unless the value is vertical, zero-point energy. A member may never have been made. Each ion has the lowest form that any start reached. Other isomers weren't searched for, and may lie lower. The check that follows covers only the members that are marked as within it. On 16 measured thresholds of dissociative ionisation (of halomethanes, three hydrides and three carbonyls), ωB97M-V is off by a mean of 0.25 eV (2.1%), which passes the limit of 3% that was set beforehand, as do its trends."], "members": [{"member": "e⁻ + SbHBr2 → SbBr2⁺ + H + 2 e⁻ (X = H)", "ωB97M-V": 10.69, "PBE0-D3(BJ)": 10.57, "r²SCAN-D4": 10.58, "B2GP-PLYP-D3(BJ)": 10.52, "CCSD(T)": 10.65}, {"member": "e⁻ + SbFBr2 → SbBr2⁺ + F + 2 e⁻ (X = F)", "ωB97M-V": 12.65, "PBE0-D3(BJ)": 12.49, "r²SCAN-D4": 12.64, "B2GP-PLYP-D3(BJ)": 12.55, "CCSD(T)": 12.67}, {"member": "e⁻ + SbClBr2 → SbBr2⁺ + Cl + 2 e⁻ (X = Cl)", "ωB97M-V": 11.42, "PBE0-D3(BJ)": 11.39, "r²SCAN-D4": 11.41, "B2GP-PLYP-D3(BJ)": 11.3, "CCSD(T)": 11.35}, {"member": "e⁻ + SbBr3 → SbBr2⁺ + Br + 2 e⁻ (X = Br)", "ωB97M-V": 10.78, "PBE0-D3(BJ)": 10.87, "r²SCAN-D4": 10.89, "B2GP-PLYP-D3(BJ)": 10.79, "CCSD(T)": 10.78}, {"member": "e⁻ + SbBr2(NH2) → SbBr2⁺ + NH2 + 2 e⁻ (X = NH2, amido)", "ωB97M-V": 10.92, "PBE0-D3(BJ)": 10.8, "r²SCAN-D4": 10.72, "B2GP-PLYP-D3(BJ)": 10.81, "CCSD(T)": 10.89}], "agreement": {"margin": 0.05, "all methods": {"on_each_member's_sign": {"agree": 5, "disagree": 0}, "on_each_pair's_order": {"agree": 9, "disagree": 1}}, "PBE0-D3(BJ) against ωB97M-V": {"on_each_member's_sign": {"agree": 5, "disagree": 0}, "on_each_pair's_order": {"agree": 9, "disagree": 1}, "mean_difference": -0.068, "mean_absolute_difference_as_percent_of_the_mean_size": 0.9, "mean_absolute_difference_in_changes_between_members_as_percent_of_their_mean_size": 12.9}, "r²SCAN-D4 against ωB97M-V": {"on_each_member's_sign": {"agree": 5, "disagree": 0}, "on_each_pair's_order": {"agree": 9, "disagree": 1}, "mean_difference": -0.044, "mean_absolute_difference_as_percent_of_the_mean_size": 0.8, "mean_absolute_difference_in_changes_between_members_as_percent_of_their_mean_size": 15.8}, "B2GP-PLYP-D3(BJ) against ωB97M-V": {"on_each_member's_sign": {"agree": 5, "disagree": 0}, "on_each_pair's_order": {"agree": 9, "disagree": 0, "too_close_to_tell": 1}, "mean_difference": -0.098, "mean_absolute_difference_as_percent_of_the_mean_size": 0.9, "mean_absolute_difference_in_changes_between_members_as_percent_of_their_mean_size": 8.3}, "CCSD(T) against ωB97M-V": {"on_each_member's_sign": {"agree": 5, "disagree": 0}, "on_each_pair's_order": {"agree": 10, "disagree": 0}, "mean_difference": -0.024, "mean_absolute_difference_as_percent_of_the_mean_size": 0.3, "mean_absolute_difference_in_changes_between_members_as_percent_of_their_mean_size": 4.8}}}, {"quantity": "the threshold at 0 K of dissociative attachment, with the electron on what remains, in eV", "methods_and_checks": ["A threshold is the least energy that an electron has to bring for the parts at rest, with no barrier or resonance calculated, and a negative one means that the step gives out energy. Single points in PySCF, in a triple-zeta basis with diffuse functions (quadruple zeta for CCSD(T)), on ωB97X-D3(BJ) structures, with a shared spin–orbit shift and, unless the value is vertical, zero-point energy. A member may never have been made. Each ion has the lowest form that any start reached. Other isomers weren't searched for, and may lie lower. Thresholds of attachment aren't checked against measurements."], "members": [{"member": "e⁻ + SbHBr2 → SbBr2⁻ + H (X = H)", "note": "The methods disagree on the spin of SbBr2⁻: the singlet is lower in ωB97M-V, by up to 0.03 eV. The relaxed SbBr2⁻ is taken as the triplet in every method.", "ωB97M-V": 0.59, "PBE0-D3(BJ)": 0.49, "r²SCAN-D4": 0.49, "B2GP-PLYP-D3(BJ)": 0.52, "CCSD(T)": 0.58}, {"member": "e⁻ + SbFBr2 → SbBr2⁻ + F (X = F)", "note": "The methods disagree on the spin of SbBr2⁻: the singlet is lower in ωB97M-V, by up to 0.03 eV. The relaxed SbBr2⁻ is taken as the triplet in every method.", "ωB97M-V": 2.55, "PBE0-D3(BJ)": 2.42, "r²SCAN-D4": 2.55, "B2GP-PLYP-D3(BJ)": 2.54, "CCSD(T)": 2.6}, {"member": "e⁻ + SbClBr2 → SbBr2⁻ + Cl (X = Cl)", "note": "The methods disagree on the spin of SbBr2⁻: the singlet is lower in ωB97M-V, by up to 0.03 eV. The relaxed SbBr2⁻ is taken as the triplet in every method.", "ωB97M-V": 1.31, "PBE0-D3(BJ)": 1.31, "r²SCAN-D4": 1.32, "B2GP-PLYP-D3(BJ)": 1.3, "CCSD(T)": 1.28}, {"member": "e⁻ + SbBr3 → SbBr2⁻ + Br (X = Br)", "note": "The methods disagree on the spin of SbBr2⁻: the singlet is lower in ωB97M-V, by up to 0.03 eV. The relaxed SbBr2⁻ is taken as the triplet in every method.", "ωB97M-V": 0.68, "PBE0-D3(BJ)": 0.8, "r²SCAN-D4": 0.8, "B2GP-PLYP-D3(BJ)": 0.79, "CCSD(T)": 0.72}, {"member": "e⁻ + SbBr2(NH2) → SbBr2⁻ + NH2 (X = NH2, amido)", "note": "The methods disagree on the spin of SbBr2⁻: the singlet is lower in ωB97M-V, by up to 0.03 eV. The relaxed SbBr2⁻ is taken as the triplet in every method.", "ωB97M-V": 0.82, "PBE0-D3(BJ)": 0.73, "r²SCAN-D4": 0.63, "B2GP-PLYP-D3(BJ)": 0.8, "CCSD(T)": 0.82}], "agreement": {"margin": 0.05, "all methods": {"on_each_member's_sign": {"agree": 5, "disagree": 0}, "on_each_pair's_order": {"agree": 9, "disagree": 1}}, "PBE0-D3(BJ) against ωB97M-V": {"on_each_member's_sign": {"agree": 5, "disagree": 0}, "on_each_pair's_order": {"agree": 9, "disagree": 1}, "mean_difference": -0.04, "mean_absolute_difference_as_percent_of_the_mean_size": 7.4, "mean_absolute_difference_in_changes_between_members_as_percent_of_their_mean_size": 13.2}, "r²SCAN-D4 against ωB97M-V": {"on_each_member's_sign": {"agree": 5, "disagree": 0}, "on_each_pair's_order": {"agree": 9, "disagree": 1}, "mean_difference": -0.032, "mean_absolute_difference_as_percent_of_the_mean_size": 7.1, "mean_absolute_difference_in_changes_between_members_as_percent_of_their_mean_size": 16.0}, "B2GP-PLYP-D3(BJ) against ωB97M-V": {"on_each_member's_sign": {"agree": 5, "disagree": 0}, "on_each_pair's_order": {"agree": 9, "disagree": 0, "too_close_to_tell": 1}, "mean_difference": 0.0, "mean_absolute_difference_as_percent_of_the_mean_size": 3.7, "mean_absolute_difference_in_changes_between_members_as_percent_of_their_mean_size": 8.1}, "CCSD(T) against ωB97M-V": {"on_each_member's_sign": {"agree": 5, "disagree": 0}, "on_each_pair's_order": {"agree": 10, "disagree": 0}, "mean_difference": 0.01, "mean_absolute_difference_as_percent_of_the_mean_size": 2.2, "mean_absolute_difference_in_changes_between_members_as_percent_of_their_mean_size": 4.6}}}]}